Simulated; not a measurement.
{"step": "Hf(NH2)F3* → Hf(HF)(NH)F2*", "face": "HfN(100)", "about": "Part of a network of reactions for the thermal atomic layer deposition of HfN on itself. The slab was cut from the crystal at rev-vdW-DF2's lattice (a = 4.529 Å), and is 6.9 Å thick, with its lowest 50% of atoms held and Hf and N outermost. In rev-vdW-DF2 it had the lowest surface energy of 6 endings with the film's own formula, of 6 low-index faces that aren't polar, each in its smallest cell. In rev-vdW-DF2's tests of this slab with Cl, CO and an adatom, a finer k-mesh than the energies' moved an energy of adsorption by up to 0.02 eV (1.1%), a wider cell (where the site was the same) by 0.01 eV (0.6%), and more held layers by 0.07 eV (3.0%), where the percentages are of those energies' mean size. Its low work function can bring the program's warning of density in the vacuum, but 7.5 Å more vacuum moved the energies of NH₃, NH₂ and Br by at most 0.001 eV (0.1% of their binding). Vibrations are taken on a rigid slab, so by the reduced mass the stretch of a bond to one of its N, other than H's, can be a quarter or more too low.", "method": "Plane-wave PAW DFT in our DFT code. rev-vdW-DF2 made the structures and vibrations, from starts that learned potentials proposed, and r²SCAN+rVV10, optB88-vdW and RPBE are single points on those structures. optB88-vdW is close kin to rev-vdW-DF2, so their agreement shows little, and RPBE has no dispersion, so it binds large fragments too weakly. A star marks what is adsorbed. Each fragment is alone in its cell on a clean face, where a film that grows is crowded and rough. Energies are electronic, with no zero-point energy unless they say so. The slab is Hf40N40, with its lowest 40 atoms held, in a cell of 1.03 nm² by 25 Å, with a dipole correction. Its k-mesh is 2×2 shifted for structures and 3×3 for energies, which are extrapolated from a Gaussian smearing of 0.2 eV. Each energy had a search for lower electronic states. rev-vdW-DF2's also tested for a magnet, and the other methods have spin only where it found one. Wavenumbers are with the slab held still, so by the reduced mass the stretch of a bond to one of its atoms is too low, by up to about half where that atom is much the lighter. Reactants and products are each at their lowest found, and apart, from runs that aren't among those timed here. Atoms count as bonded within 1.22 times the sum of their covalent radii plus 0.1 Å, and hollows of different stacking aren't told apart.", "search": "The learned potential PET-MAD began 36 scans and 80 guesses with the bonds half made, and refined the lowest. DFT tried 1 of the lowest paths, and a lower one may exist. Moves between sites and conformers are taken to be faster than the step. One calculator jumped between all these structures, which is the likely cause of any warning on its trajectory's energy.", "known_errors": ["Against 15 barriers of small molecules on Ru, Rh, Ir and NiAl, derived from measurements (three are those of functionals that match molecular beams, one of them RPBE), the mean absolute error was 0.41 eV (46% of the mean size) in rev-vdW-DF2, 0.50 (55%) in r²SCAN+rVV10, 0.35 (39%) in optB88-vdW and 0.16 (18%) in RPBE. On average rev-vdW-DF2 put the 7 from the gas 0.56 eV (77%) too low, the 5 splittings on the surface 0.29 eV (31%) too low and the 3 recombinations 0.28 eV (22%) too high. In rev-vdW-DF2, 29 differences between them of over 0.2 eV (0.87 on average) were 58% off, and 86% had the right sign. So rev-vdW-DF2 missed our pass mark (0.2 eV and 25%, with differences under 50% off and 85% right in sign). RPBE met it. Trends between faces are barely tested. No measured case had a halogen, a precursor or a large ligand, or was on Mo or a silicide.", "In all 26 whole reactions that were checked against tabulated enthalpies (of metal halides, carbonyls and RuO₄), all four methods put the way from the gaseous precursor to the film too far uphill, by a mean 1.6 to 1.9 eV a molecule (47% to 57% of the mean size). Their spread doesn't show this error, and how it's shared among the steps is unknown.", "A random 162 steps were searched again on PET-MAD alone, about three times as hard and from another seed. In rev-vdW-DF2 its top was over 0.1 eV lower (about 14% of a typical barrier) in 24, and that much higher in 11. Only 10 of the lower ones were converged saddles that lead to the products, and those were at most 0.5 eV lower.", "As a test of the program alone, VASP made r²SCAN+rVV10 single points on the same structures for 1099 steps of smaller fragments without spin. Its barriers differed from our DFT code's by a mean 0.004 eV (0.6% of their mean size), and by at most 0.03."], "outcome": "On the lowest proposed path DFT found no saddle, and its products relaxed straight back to the reactants. The path may rise further, so the barrier is a lower bound for it. The top is no stationary point: DFT relaxed it with its reacting coordinates held where PET-MAD's path was highest, and with springs on any other bond within the adsorbate that was about to part.", "reaction_energy_eV": {"rev-vdW-DF2": 2.72, "r²SCAN+rVV10": 2.7, "optB88-vdW": 2.72, "RPBE": 2.52, "range": "0.20 eV, 8% of their mean size (0.02 eV without RPBE)", "signs": "agree"}, "in_rev-vdW-DF2": {"apart": {"Hf(NH2)F3*": "Hf to 4 Hf and 1 N; F to 1 Hf (×3); N to 1 Hf", "Hf(HF)(NH)F2*": "Hf to 4 Hf and 1 N; F to 1 Hf (×2); N to 1 Hf"}, "along_the_path": {"before": {"eV_against_the_top_on_the_structures_mesh": -2.96, "parting_N5–H7_Å": 1.02, "forming_F4–H7_Å": 2.92, "bonded": "Hf to 4 Hf and 1 N; F to 1 Hf (×3); N to 1 Hf"}, "top": {"eV_against_the_top_on_the_structures_mesh": 0.0, "parting_N5–H7_Å": 2.69, "forming_F4–H7_Å": 0.95, "bonded": "Hf to 4 Hf and 1 N; F to 1 Hf (×3); N to 1 Hf"}}, "at_the_top": {"bonds_to_the_slab_Å": {"Hf1–N(s)": [2.07], "Hf1–Hf(s)": [3.06, 3.06, 3.25, 3.41], "F2–Hf(s)": [2.26], "F3–Hf(s)": [2.27], "F4–Hf(s)": [2.57], "N5–Hf(s)": [2.24]}, "own_bonds_Å": {"Hf1–F2": 2.13, "Hf1–F3": 2.03, "Hf1–F4": 2.53, "Hf1–N5": 1.96, "N5–H6": 1.02, "F4–H7": 0.95}, "bader_charge_e": -0.67, "bader_charges_e": {"Hf1": 2.18, "F2": -0.8, "F3": -0.76, "F4": -0.81, "N5": -1.5, "H6": 0.35, "H7": 0.67}, "work_function_eV": {"clean": 2.87, "with_it": 2.91}, "d_band_centre_of_the_bonded_atoms_when_clean_eV": 1.44, "largest_move_of_a_slab_atom_Å": 0.21, "wavenumbers_cm-1": "586i 330i 52 84 100 136 140 165 179 183 232 239 257 356 399 469 472 600 685 3449 3465", "structure_Å": "Hf1 0.00 0.00 2.10; F2 1.75 -1.22 2.19; F3 1.05 1.73 2.18; F4 -1.10 -2.26 2.42; N5 -1.85 0.62 2.26; H6 -2.69 0.85 2.80; H7 -2.02 -2.05 2.52; Hf(s) -1.05 -2.34 -0.14; Hf(s) 1.04 1.87 -0.09; Hf(s) -2.11 0.81 0.04; Hf(s) 2.08 -1.29 -0.04; N(s) -0.01 -0.25 0.05"}}, "run_times": ["a search for a fragment's poses with the learned potential PET-MAD (87 atoms): 315 s on 16 vCPUs (Intel Xeon).", "a search for a step's saddles with the learned potential PET-MAD (87 atoms): 1,522 s on 16 vCPUs (Intel Xeon).", "rev-vdW-DF2 search for a saddle and its ends in our DFT code, with the learned potential PET-MAD choosing the steps (87 atoms): 1,360 s on 16 vCPUs (Intel Xeon).", "rev-vdW-DF2 relaxation of a slab in our DFT code (80 atoms): 41 s on 16 vCPUs (AMD EPYC).", "rev-vdW-DF2 single point on a slab in our DFT code, with a search for lower electronic states, 3 runs (80 to 87 atoms): 50 to 1,891 s each on 16 vCPUs (AMD EPYC, Intel Xeon).", "r²SCAN+rVV10 single point on a slab in our DFT code, with a search for lower electronic states, 2 runs (80 to 87 atoms): 185 to 241 s each on 16 vCPUs (AMD EPYC).", "optB88-vdW single point on a slab in our DFT code, with a search for lower electronic states, 2 runs (80 to 87 atoms): 68 to 145 s each on 16 vCPUs (AMD EPYC, Intel Xeon).", "RPBE single point on a slab in our DFT code, with a search for lower electronic states, 2 runs (80 to 87 atoms): 60 to 70 s each on 16 vCPUs (AMD EPYC, Intel Xeon).", "rev-vdW-DF2 force constants of an adsorbate by finite differences in our DFT code, 2 runs (87 atoms): 380 to 578 s each on 16 vCPUs (AMD EPYC)."]}